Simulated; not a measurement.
{"formula": "Cs2AuZnO", "space_group": "P2_1/m", "property": "Mössbauer parameters", "of": {"nucleus": "197Au"}, "method": {"name": "r²SCAN+rVV10", "program": "dft", "known_error": "Those of linear gold(I) were 11 to 38% too small, and those of square-planar gold(III) up to 1.9 mm/s off, most of all where the measured one is near zero."}, "notes": ["Spin–orbit coupling is left out, which can move the gradients at and beside Au. In our tests it moved some heavy elements' by next to nothing, and Bi's in Bi₂Se₃ by over half.", "The line was fitted to shifts from −1.47 to +2.45 mm/s, so one outside that range may be further off."], "caution": "The crystal's structure or ground state is in some doubt; see the notes after the results.", "values": {"sites": {"Au": {"isomer_shift_mm_per_s": null, "quadrupole_splitting_mm_per_s": -3.99, "Vzz_1e21_V_per_m2": -34.3, "asymmetry": 0.78, "Vzz_axis": "along b"}}}, "structure": {"cell": {"a": 6.938, "b": 4.699, "c": 8.804, "beta": 105.28}, "sites": [["Cs", "2e", 0.0691, 0.25, 0.3421], ["Cs", "2e", 0.2447, 0.25, 0.9749], ["Au", "2e", 0.5755, 0.25, 0.3857], ["Zn", "2e", 0.5616, 0.25, 0.6886], ["O", "2e", 0.8136, 0.25, 0.829]], "relaxed_in": "r²SCAN+rVV10", "starting_structure": "a calculated one from the Alexandria database"}, "ground_state": {"method": "r²SCAN+rVV10", "program": "dft", "energy_above_hull_meV_per_atom": 31, "magnetic_order": "none"}, "notes_on_the_results": {"notes": ["The parameters are for atoms at rest. Velocities are for the γ ray of 77.3 keV. The splitting has the sign of eQVzz, for the ground level's tabulated quadrupole moment Q of +547 mb (Stone, IAEA, INDC(NDS)-0833, 2021).", "At Au the isomer shift comes out as +6.23 mm/s.", "By Löwdin's projections in the DFT code, Au's d orbitals hold 9.78 electrons, and dxy + dx²−y² − (dxz + dyz)/2 − dz² is +0.02, with z along the axis of Vzz. These counts move charge from anions to cations, so they compare only between sites with like neighbours, and to about 0.03 electron. A positive imbalance makes Vzz more positive, but uneven p orbitals, which aren't counted, often outweigh it.", "The isomer shift is against a source in Pt, from the density at the nucleus by a straight line that is fitted to the measured shifts of 12 sites. It misses those by nearly a fifth of their range, so the shift isn't given as a value.", "The remaining notes are on the crystal's structure and ground state.", "The crystal's relaxation moved far from the starting structure."]}, "run_times": {"this_property": ["r²SCAN+rVV10 single point with electric field gradients (10 atoms, 1,430 k-points): 29 s on 16 vCPUs (Intel Xeon).", "r²SCAN+rVV10 single point with electric field gradients on a coarser k-mesh as a check (10 atoms, 700 k-points): 62 s on 4 vCPUs (Intel Xeon).", "r²SCAN+rVV10 single point (10 atoms, 320 k-points): 22 s on 16 vCPUs (Intel Xeon).", "Together these used 18 vCPU-minutes."]}}